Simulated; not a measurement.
{"formula": "SrCr2As2", "space_group": "I4/mmm", "property": "magnetocrystalline anisotropy and orbital moments", "method": {"name": "r²SCAN with spin–orbit coupling, in the projected form, by second variation, summed by tetrahedra", "program": "dft", "known_error": "On 20 ferromagnetic metals in our tests, given their measured structures and orders, it had the measured easy direction for 16 and the anisotropy constant within a factor of two for 10, but another order can reverse its sign. r²SCAN has no unique form for spins that can tilt. On 60 random magnets with small cells, in the DFT code but with smearing, older PAW data and coarser k-meshes, the spin–orbit part in its multicollinear form, which we trust less, differed from the projected form's by a median of 21%, and had the other sign for 6. In the projected form, second variation came within 10% of self-consistent runs for 56 of the 58 of those that had both."}, "notes": ["These values belong to the calculated collinear order, which may well not be the real one, and another order would have others.", "In the calculated order, spins are opposed in all of the Cr–Cr pairs at 2.89 Å and in none at 4.09 Å. The real crystal's pattern can be another.", "The anisotropy is for 0 K, and includes the dipolar energy. We haven't tested the orbital moments against measurements.", "The remaining notes are on the crystal's structure and ground state.", "r²SCAN can give a metal moments that are too large, or that the real one lacks, and can choose the wrong order.", "r²SCAN's large moments on Cr made several metals' volumes over 5% too large in our tests."], "structure": {"cell": {"a": 4.092, "c": 12.479}, "sites": [["Sr", "2a", 0, 0, 0], ["Cr", "4d", 0, 0.5, 0.25], ["As", "4e", 0, 0, 0.3677]], "relaxed_in": "r²SCAN", "starting_structure": "a calculated one from the Materials Project"}, "values": {"anisotropy_constant_MJ_per_m3": 0.7, "anisotropy_energy_meV_per_magnetic_atom": 0.23, "easy_axis": "c", "direction_is_clear_of_the_k_point_error": true, "orbital_moments_μB": {"spins along c": {"Cr": -0.008}, "spins along a": {"Cr": -0.012}}}, "measured": ["The measured direction of the moments is along c, at 12 K, by neutron diffraction, on a polycrystal (Das et al., arXiv:1705.04246, 2017).", "A measured direction is that of the real order, which may not be the calculated one, and can change with temperature."], "ground_state": {"method": "r²SCAN", "program": "dft", "energy_above_hull_meV_per_atom": 0, "magnetic_order": "antiferromagnetic"}, "notes_on_the_results": {"notes": ["Spin–orbit coupling is added to the collinear state by second variation. In r²SCAN the spin moments within atomic spheres are Cr ±3.14 μB.", "The easy axis is c. Spins at right angles to it, along a, cost 0.230 meV per magnetic atom more, so K = 0.70 MJ/m³, to within about 0.02 from the k-points and how they are summed.", "In meV per magnetic atom, the energy along a less that along c is made of +0.179 from spin–orbit coupling in second variation with smearing, +0.001 from removing the smearing and +0.050 from the dipolar fields between the atoms (without a sample's shape). Half the change in each element's spin–orbit energy is Sr −0.003, Cr +0.051, As +0.129. That splits what two elements cause together equally between them, and would add up to the first part if second order were exact.", "Orbital moments are means over a site's atoms, projected on orthogonalised (Löwdin) atomic orbitals, in second variation, and positive where parallel to the atom's spin.", "The dipolar part is summed over the spin density of the run without spin–orbit coupling. It leaves out each atom's field on itself, taking an atom to be all the points that lie nearest to it. With touching spheres as the atoms, it would be +0.053 meV per magnetic atom, in place of +0.050.", "In its projected form, r²SCAN sees the spin density only along the direction that is being tested, so a tilt of the spins away from that direction has no exchange field.", "The finest k-mesh has 1,944 points. The directions' energies are summed on it by tetrahedra, which have no smearing but converge more slowly with the k-mesh. The density, the spin and orbital moments and the elements' shares have a Gaussian smearing of 0.1 eV. The PAW data and the cutoff, of 528 eV, are the defaults of the DFT code."]}, "run_times": {"this_property": ["r²SCAN single point (10 atoms, 243 k-points, spin-polarised): 19 s on 4 vCPUs (Intel Xeon).", "NumPy and SciPy, dipolar sum over the spin density: 5 s on 4 vCPUs (Intel Xeon).", "r²SCAN single point with force-theorem magnetic anisotropy, continued from the converged state (10 atoms, 243 k-points, 1,944-point k-mesh for the non-self-consistent bands, spin-polarised): 5.7 min on 4 vCPUs (Intel Xeon).", "Together these used 24 vCPU-minutes."]}}